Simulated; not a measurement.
{"formula": "Li3Rh2Al4", "space_group": "P-3m1", "property": "electric field gradients and quadrupole couplings", "method": {"name": "r²SCAN", "program": "dft", "known_error": "In our tests on 74 crystals, 83 quadrupole couplings of various elements lay typically 10% from the measured ones, and within 25% four times in five, though small ones can be far off."}, "notes": ["The gradients are for atoms at rest. Vzz is the tensor's principal value of largest size. A coupling is the size of eQVzz/h, for the isotope's tabulated quadrupole moment Q (Stone, IAEA, INDC(NDS)-0833, 2021). A site's number counts its element's sites in the structure's order."], "caution": "Some of these results are doubtful; see the notes after them.", "values": {"sites": {"Li1": {"Vzz_1e21_V_per_m2": 0.03}, "Li2": {"Vzz_1e21_V_per_m2": -0.09, "asymmetry": 0.0, "isotope": "7Li", "quadrupole_coupling_size_MHz": 0.085, "highest_NQR_line_MHz": 0.043}, "Rh": {"Vzz_1e21_V_per_m2": null}, "Al1": {"Vzz_1e21_V_per_m2": 1.16, "asymmetry": 0.0, "Vzz_axis": "along c (towards a neighbouring Li)", "isotope": "27Al", "quadrupole_coupling_size_MHz": 4.13, "highest_NQR_line_MHz": 1.24}, "Al2": {"Vzz_1e21_V_per_m2": 0.46, "asymmetry": 0.0, "Vzz_axis": "along c (along its bonds to Li and Rh)", "isotope": "27Al", "quadrupole_coupling_size_MHz": 1.62, "highest_NQR_line_MHz": 0.487}}}, "structure": {"cell": {"a": 4.231, "c": 7.977}, "sites": [["Li", "1a", 0, 0, 0], ["Li", "2d", "1/3", "2/3", 0.4531], ["Rh", "2d", "1/3", "2/3", 0.7907], ["Al", "2c", 0, 0, 0.3188], ["Al", "2d", "1/3", "2/3", 0.1134]], "relaxed_in": "r²SCAN", "starting_structure": "a calculated one from the Alexandria database"}, "ground_state": {"method": "r²SCAN", "program": "dft", "energy_above_hull_meV_per_atom": 16, "magnetic_order": "none"}, "notes_on_the_results": {"notes": ["In 10²¹ V/m², Vzz comes out as +1.15 (asymmetry 0.00) at Rh. That isn't given as a value, since it changes much with the k-points.", "By Löwdin's projections, Al1's p orbital along the axis of Vzz holds 0.79 electrons, and the two across it 0.83 each on average; Al2's p orbital along the axis of Vzz holds 0.76 electrons, and the two across it 0.77 each on average. These counts move charge from anions to cations, so they compare only between sites with like neighbours, and to about 0.03 electron. In our tests an imbalance of under 0.2 electron followed the gradient poorly.", "At Li1 and Li2, a coarser mesh of k-points may change the gradient by up to a quarter, or by 0.04 × 10²¹ V/m² where it is small.", "At Li1 the asymmetry comes out as 0.00, and 7Li's coupling and highest NQR line as 0.026 and 0.013 MHz. Only Vzz is given as a value, and it shows only that the gradient is near zero, since in a metal so small a one may be mostly the k-mesh's noise."]}, "run_times": {"this_property": ["r²SCAN single point with electric field gradients, 2 runs (9 atoms): 7 s (1,800 k-points) and 14 s (3,993 k-points) on 16 vCPUs (Intel Xeon).", "r²SCAN single point (9 atoms, 972 k-points): 7 s on 4 vCPUs (AMD EPYC).", "Together these used 6.1 vCPU-minutes."]}}